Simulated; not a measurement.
{"formula": "Zr5Fe4Pd", "space_group": "P4/mmm", "property": "altermagnetism and spin splitting", "method": {"name": "r²SCAN", "program": "dft", "known_error": "Its classing of a given order agreed with a second analysis for all 137 antiferromagnets in our tests, so it is as sure as the calculated order and structure."}, "notes": ["In the calculated order, spins are parallel out to 6.49 Å, and opposed in all of the Fe2–Fe2 pairs at 6.59 Å and in none of the Fe1–Fe1 pairs at 7.22 Å. An element's sites are numbered as they come in the structure. The real crystal's pattern can be another.", "The remaining notes are on the crystal's structure and ground state.", "r²SCAN puts the magnetic metals Cr, Fe and Co too low in energy beside many of their compounds, so one that has been made can seem unstable, most of all where that element is among its competing phases.", "r²SCAN can give a metal moments that are too large, or that the real one lacks, and can choose the wrong order."], "caution": "The crystal's structure or ground state is in some doubt; see the notes after the results.", "structure": {"cell": {"a": 3.23, "c": 16.358}, "sites": [["Zr", "1a", 0, 0, 0], ["Zr", "2g", 0, 0, 0.1971], ["Zr", "2g", 0, 0, 0.3906], ["Fe", "2h", 0.5, 0.5, 0.0983], ["Fe", "2h", 0.5, 0.5, 0.2986], ["Pd", "1d", 0.5, 0.5, 0.5]], "relaxed_in": "r²SCAN", "starting_structure": "a calculated one from the Alexandria database"}, "values": {"is_altermagnet": false, "largest_spin_moment_within_a_sphere_μB": 2.05}, "ground_state": {"method": "r²SCAN", "program": "dft", "energy_above_hull_meV_per_atom": 103, "magnetic_order": "antiferromagnetic", "kind_of_order_is_decided_in_this_method": false}, "notes_on_the_results": {"notes": ["It isn't an altermagnet, since a translation takes one spin's atoms to the other's, which makes the two spins' bands the same at every k-point. None of the orders that were searched is one.", "The remaining notes are on the crystal's structure and ground state.", "The magnetic order is undecided, since the lowest states are too close to rank with confidence."]}}